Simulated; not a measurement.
{"formula": "C10H6Cl6CoN2", "space_group": "P-4b2", "property": "orbital make-up of the electronic states", "method": {"name": "r²SCAN+rVV10, with Löwdin's projections of the states", "program": "our DFT code", "known_error": "In our tests on 61 crystals, our DFT code and VASP agreed within 0.05 eV on a centre and 1 point on a share nine times in ten, but another choice of orbitals often changes a share by 10 to 60% of itself, and typically moves a centre by 0.1 eV, or by 0.3 for an early metal's d and 0.7 for a metal's p."}, "notes": ["Our DFT code projects the states on free atoms' orbitals, made orthogonal by Löwdin's method, and our own script averages over energy, so counts and shares are approximate.", "A shell's centre is the mean energy of the middle 80% of its filled states, over all its element's atoms, and its marks are the means around their 10% and 90% points. Its count includes its share of the bonds, so a formally empty shell has one too.", "Energies are from the valence-band top, and states are counted down to −12 eV. A shell may have gaps between its marks, so its centre is a mean and needn't be a level. Weight in a distant band can pull a mark far out, and the centre too.", "The shares of the highest filled and the lowest empty state are means over any states that are degenerate with them. Those within 0.3 eV can differ, since a flatter band nearby can outweigh that state.", "The rest of the states lies in shells that aren't named, such as most elements' outer s, or in no orbital, as between the atoms. Most metals' empty p shells aren't projected on, so their neighbours' counts and shares take in part of that weight.", "The remaining notes are on the crystal's structure and ground state.", "Without a U, the gap in r²SCAN+rVV10 of a compound with moments on an open d shell can be several times too narrow.", "r²SCAN+rVV10 can choose the wrong magnetic order, or give one to a crystal that really has none."], "caution": "Some of these results are doubtful; see the notes after them.", "structure": {"cell": {"a": 13.591, "c": 3.597}, "sites": [["Co", "2c", 0, 0.5, 0], ["C", "4g", 0.243, 0.743, 0], ["C", "8i", 0.0901, 0.296, 0.1025], ["C", "8i", 0.1614, 0.223, 0.1103], ["N", "4g", 0.3882, 0.8882, 0], ["H", "4g", 0.1867, 0.6867, 0], ["H", "8i", 0.015, 0.281, 0.1841], ["Cl", "4h", 0.0861, 0.5861, 0.5], ["Cl", "8i", 0.1066, 0.87, 0.7389]], "relaxed_in": "r²SCAN+rVV10", "starting_structure": "a measured one from the Crystallography Open Database"}, "values": {"filled_shells": {"Co 3d": {"electrons_per_atom": 7.3, "centre_eV": -1.96, "lower_mark_eV": -4.3, "upper_mark_eV": 0.0}, "C 2p": {"electrons_per_atom": 2.7, "centre_eV": -6.06, "lower_mark_eV": -10.7, "upper_mark_eV": -1.8}, "N 2p": {"electrons_per_atom": 3.5, "centre_eV": -5.26, "lower_mark_eV": -9.8, "upper_mark_eV": -2.2}, "H 1s": {"electrons_per_atom": 0.7, "centre_eV": -6.83, "lower_mark_eV": -10.5, "upper_mark_eV": -4.3}, "Cl 3p": {"electrons_per_atom": 5.2, "centre_eV": -3.31, "lower_mark_eV": -6.5, "upper_mark_eV": -1.5}}, "shares_within_0.3_eV_of_the_valence_band_top_percent": {"Co 3d": 81, "Cl 3p": 13, "C 2p": 3, "N 2p": 2, "the rest": 2}, "shares_within_0.3_eV_of_the_conduction_band_bottom_percent": {"Co 3d": 92, "Cl 3p": 4, "C 2p": 2, "the rest": 2}, "shares_of_the_highest_filled_state_percent": {"Co 3d": 81, "Cl 3p": 14, "C 2p": 4, "the rest": 1}, "shares_of_the_lowest_empty_state_percent": {"Co 3d": 92, "Cl 3p": 3, "C 2p": 2, "N 2p": 1, "the rest": 2}}, "ground_state": {"method": "r²SCAN+rVV10", "program": "our DFT code", "energy_above_hull_meV_per_atom": 232, "magnetic_order": "antiferromagnetic"}, "notes_on_the_results": {"notes": ["What a shell has below the lowest energy that is counted, as in the 2s bands of N, O and F, is left out, so its count can be short. That limit may run through a band here, so the marks and centres of C 2p and H 1s may depend on it.", "The remaining notes are on the crystal's structure and ground state.", "In its magnetic order, a distortion strains the crystal by up to 0.3% and shifts atoms by up to 0.03 Å, which is averaged out in the structure that is given."]}, "run_times": {"this_property": ["Our DFT code, r²SCAN+rVV10 single point with density of states (100 atoms, 48 k-points, 256-point k-mesh for the density of states, spin-polarised): 34 min on 16 vCPUs (AMD EPYC)."]}}